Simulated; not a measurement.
{"material": "AlN with Zn on 8.33% of the cation sites and Ti on 8.33% of the cation sites, as a (0001) film at +1% biaxial strain", "series": ["AlN with 4 X on cation sites and 4 Ti on cation sites, in a cell of 48 formula units, as a film at +1% strain: the element X changes", "AlN with 4 Zn on cation sites and 4 Ti on cation sites, in a cell of 48 formula units, as a film: the strain changes", "AlN with 4 Zn on cation sites and 4 X on cation sites, in a cell of 48 formula units, as a film at +1% strain: the element X changes", "AlN with n Zn on cation sites and n Ti on cation sites, in a cell of 48 formula units, as a film at +1% strain: the number n changes"], "method": "Plane-wave PAW DFT in our DFT code, with static nuclei, in a neutral periodic cell of 48 formula units, Al40Zn4Ti4N48. Structures were searched with the learned potential PET-MAD, which also proposed the steps, and relaxed on r²SCAN+rVV10's forces at the k-point (¼, ¼, ¼). Values in r²SCAN, PBEsol and LDA are each relaxed again in that functional, on its own lattice, and HSE06's are single points on the r²SCAN+rVV10 structures. Energies, gaps and charges are taken on four k-points that include Γ, after a search for lower electronic states, which also tries spin in the main method, and in the others if the gap is narrow. A gap is between the last filled and the first empty level there, a defect's included. The smooth cutoff is centred at 570 eV, or 510 eV in HSE06. The film is a bulk cell with no surfaces, whose plane is held at this strain from the same composition's stress-free wurtzite phase (positive is tensile). Its height is free. The cations are in one fixed quasi-random arrangement. Coordinations are Hoppe's effective ones, with their weighted bond lengths. The layered structure is the wurtzite's own cell, relaxed with each column's mean buckling held at zero, so it needn't be a minimum. Two cells' levels are lined up by the mean electrostatic potential at their N atoms. There is no vibrational, surface or interface energy.", "known_errors": ["The checks against measurements give mean differences, for r²SCAN+rVV10 unless another method is named. Our marks were set beforehand. A value's is in brackets, and changes between compositions or stresses have to be within 50% of their size, with 80% going the right way.", "The lattice constant a, against AlScN and GaScN films: 0.8% off on 13 values (mark 1%); the changes are 31% off; 9 of 9 go the right way. This met our marks.", "The ratio c/a, against AlScN, AlBN, GaScN and ZnMgO films: 0.9% off on 20 values (mark 1.5%); the changes are 33% off; 12 of 12 go the right way. This met our marks.", "The HSE06 gap, against AlScN, AlBN, AlYN and ZnMgO films: 12% off on 13 values (mark 10%); the changes are 39% off; 7 of 8 go the right way. This missed our marks.", "The dopant's share past which rock salt is lower than wurtzite, against where it first appears in films: 33% off on 4 values (mark 25%). This missed our marks. It's 49% against 35 to 40% in AlScN, 37% against 58% in ZnMgO, and 19% against 30% in AlCrN.", "Other dopants weren't checked, nor the effects of vacancies or strain.", "VASP's r²SCAN+rVV10 differs by 1% on 7 energies (of 339 meV per formula unit on average).", "In undoped crystals, on 33 energies (of 350 meV per formula unit on average), the differences from the RPA are 3% for r²SCAN+rVV10, 5% for r²SCAN, 9% for PBEsol, 6% for LDA and 4% for HSE06.", "A doped cell's stress-free phases are searched twice, the second time harder. So a lower form may remain.", "Another quasi-random arrangement of the dopants changed 36 energies between phases by 5% on average, and 27 meV per formula unit at most."], "energy_over_the_wurtzite_phase_meV_per_formula_unit": {"layered hexagonal (held flat)": {"r²SCAN+rVV10": 285.9, "r²SCAN": 293.2, "PBEsol": 251.2, "LDA": 253.5, "HSE06": 285.5, "methods_agree_on_the_sign": "yes"}}, "lowest_of_these": {"r²SCAN+rVV10": "wurtzite", "r²SCAN": "wurtzite", "PBEsol": "wurtzite", "LDA": "wurtzite", "HSE06": "wurtzite"}, "changes": {"from": "AlN with Zn on 8.33% of the cation sites and Ti on 8.33% of the cation sites, as a (0001) film at 0% biaxial strain", "the layered hexagonal (held flat) phase's energy over the wurtzite phase's, in meV per formula unit": {"r²SCAN+rVV10": -69.4, "r²SCAN": -68.1, "PBEsol": -67.1, "LDA": -70.2, "HSE06": -68.3, "methods_agree_on_the_sign": "yes"}, "the wurtzite phase's gap, in eV": {"r²SCAN+rVV10": -0.04, "r²SCAN": -0.03, "PBEsol": -0.04, "LDA": -0.04, "HSE06": -0.04, "methods_agree_on_the_sign": "too close to tell"}, "the wurtzite phase's last filled and first empty levels, in eV": {"HSE06": [0.07, 0.04]}}, "phases": {"wurtzite": {"search": "PET-MAD relaxed 17 starts, of which 17 kept this phase, and r²SCAN+rVV10 refined 1.", "r²SCAN+rVV10": {"a_A": 3.169, "c_A": 4.952, "c_over_a": 1.563, "mean_u": 0.3869, "least_and_most_buckling_of_a_column_A": [0.42, 0.61], "volume_per_cation_site_A3": 21.53, "by_element": {"Al": {"coordination": 4.0, "bond_A": 1.898, "bader_charge_e": 2.5}, "Zn": {"coordination": 4.0, "bond_A": 2.038, "bader_charge_e": 1.1}, "Ti": {"coordination": 3.9, "bond_A": 1.93, "bader_charge_e": 2.05}, "N": {"coordination": 3.9, "bond_A": 1.909, "bader_charge_e": -2.34}}, "mean_stress_in_the_plane_GPa": 4.2}, "r²SCAN": {"a_A": 3.173, "c_A": 4.961}, "PBEsol": {"a_A": 3.176, "c_A": 4.954}, "LDA": {"a_A": 3.151, "c_A": 4.912}, "gap_eV": {"r²SCAN+rVV10": 1.98, "r²SCAN": 1.99, "PBEsol": 1.72, "LDA": 1.7, "HSE06": 2.94}}, "layered hexagonal (held flat)": {"r²SCAN+rVV10": {"a_A": 3.169, "c_A": 4.407, "c_over_a": 1.391, "mean_u": 0.5, "least_and_most_buckling_of_a_column_A": [0.0, 0.0], "volume_per_cation_site_A3": 19.16, "by_element": {"Al": {"coordination": 3.7, "bond_A": 1.854, "bader_charge_e": 2.52}, "Zn": {"coordination": 3.6, "bond_A": 1.949, "bader_charge_e": 1.13}, "Ti": {"coordination": 4.1, "bond_A": 1.911, "bader_charge_e": 2.05}, "N": {"coordination": 3.7, "bond_A": 1.865, "bader_charge_e": -2.37}}, "mean_stress_in_the_plane_GPa": -23.6}, "r²SCAN": {"a_A": 3.173, "c_A": 4.421}, "PBEsol": {"a_A": 3.176, "c_A": 4.409}, "LDA": {"a_A": 3.151, "c_A": 4.362}, "gap_eV": {"r²SCAN+rVV10": 1.43, "r²SCAN": 1.43, "PBEsol": 1.14, "LDA": 1.12, "HSE06": 2.33}, "last_filled_and_first_empty_levels'_shifts_from_the_wurtzite_phase_eV": {"HSE06": [0.84, 0.22]}}}, "r²SCAN+rVV10_structure_of_the_wurtzite_phase": {"cell_A": [[9.506, 0.0, 0.0], [0.0, 10.977, 0.0], [0.0, 0.0, 9.904]], "fractional_positions": {"Al": "0.9992 0.9994 0.9990; 0.1669 0.2480 0.9985; 0.0026 0.1637 0.2511; 0.1647 0.4104 0.2510; 0.0004 0.9992 0.5022; 0.1667 0.2458 0.5029; 0.9996 0.1660 0.7504; 0.1645 0.4134 0.7500; 0.0024 0.5006 0.9955; 0.1643 0.7524 0.9961; 0.0005 0.6682 0.2538; 0.1656 0.9221 0.2518; 0.9991 0.5012 0.5049; 0.1620 0.7556 0.5036; 0.9999 0.6677 0.7501; 0.1659 0.9185 0.7519; 0.3337 0.9993 0.9968; 0.5007 0.2493 0.9991; 0.3329 0.1661 0.2504; 0.4989 0.4088 0.2484; 0.4998 0.2452 0.5029; 0.3344 0.1640 0.7514; 0.3325 0.4972 0.0000; 0.4996 0.7522 0.9931; 0.5009 0.9257 0.2538; 0.5015 0.7564 0.5034; 0.5000 0.9183 0.7514; 0.8325 0.2481 0.9952; 0.6646 0.1631 0.2521; 0.6673 0.9993 0.5011; 0.8335 0.2457 0.5027; 0.6655 0.1656 0.7510; 0.8336 0.4163 0.7518; 0.6643 0.4991 0.9926; 0.8359 0.7520 0.9952; 0.8339 0.9222 0.2531; 0.6683 0.4991 0.5048; 0.8365 0.7530 0.5037; 0.6686 0.6682 0.7501; 0.8342 0.9178 0.7511", "Zn": "0.3321 0.0013 0.5038; 0.5023 0.4123 0.7511; 0.3332 0.6709 0.7529; 0.6673 0.0003 0.9995", "Ti": "0.3305 0.6684 0.2362; 0.3326 0.4985 0.4974; 0.8354 0.4142 0.2451; 0.6688 0.6697 0.2462", "N": "0.9992 0.0014 0.1917; 0.1646 0.2491 0.1910; 0.9994 0.1662 0.4424; 0.1594 0.4147 0.4419; 0.9996 0.0023 0.6931; 0.1655 0.2487 0.6942; 0.9997 0.1670 0.9430; 0.1668 0.4159 0.9433; 0.0038 0.5017 0.1919; 0.1607 0.7529 0.1926; 0.9988 0.6644 0.4433; 0.1553 0.9131 0.4380; 0.9997 0.4992 0.6951; 0.1561 0.7556 0.6918; 0.0005 0.6650 0.9437; 0.1650 0.9169 0.9456; 0.3325 0.0006 0.1918; 0.5013 0.2468 0.1929; 0.3322 0.1790 0.4375; 0.5070 0.4152 0.4407; 0.3316 0.9990 0.7066; 0.4995 0.2386 0.6898; 0.3330 0.1679 0.9451; 0.4978 0.4177 0.9577; 0.3310 0.4941 0.2002; 0.5023 0.7556 0.1921; 0.3327 0.6724 0.4355; 0.5094 0.9135 0.4402; 0.3225 0.4958 0.6814; 0.5106 0.7535 0.6906; 0.3317 0.6645 0.9677; 0.4913 0.9115 0.9410; 0.6687 0.0005 0.2044; 0.8343 0.2475 0.1925; 0.6686 0.1673 0.4433; 0.8346 0.4156 0.4394; 0.6691 0.0001 0.6931; 0.8344 0.2515 0.6930; 0.6669 0.1778 0.9395; 0.8347 0.4179 0.9474; 0.6640 0.4987 0.1920; 0.8374 0.7521 0.1927; 0.6687 0.6656 0.4390; 0.8350 0.9160 0.4445; 0.6783 0.5054 0.6914; 0.8343 0.7501 0.6934; 0.6677 0.6665 0.9468; 0.8442 0.9114 0.9396"}}, "run_times": ["one phase's search with PET-MAD, and its r²SCAN+rVV10 relaxations in our DFT code, 2 runs (96 atoms): 166 to 174 s each on 8 vCPUs (AMD EPYC).", "one phase's r²SCAN+rVV10 relaxations in our DFT code as a clamped film, with starts and steps from PET-MAD (96 atoms): 154 s on 8 vCPUs (Intel Xeon).", "one route's r²SCAN+rVV10 relaxations and elastic bands in our DFT code, with starts and steps from PET-MAD (96 atoms): 535 s on 8 vCPUs (AMD EPYC 9755).", "r²SCAN+rVV10 single points in our DFT code, with a search for lower electronic states and Bader charges (96 atoms): 437 s on 8 vCPUs (AMD EPYC 9755).", "the phases, bands and saddle relaxed again in r²SCAN, in our DFT code, with steps from PET-MAD (96 atoms): 381 s on 8 vCPUs (AMD EPYC 9755).", "r²SCAN single points in our DFT code, with a search for lower electronic states (96 atoms): 188 s on 8 vCPUs (AMD EPYC 9755).", "the phases, bands and saddle relaxed again in PBEsol, in our DFT code, with steps from PET-MAD (96 atoms): 272 s on 8 vCPUs (AMD EPYC 9755).", "PBEsol single points in our DFT code, with a search for lower electronic states (96 atoms): 41 s on 8 vCPUs (AMD EPYC 9755).", "the phases, bands and saddle relaxed again in LDA, in our DFT code, with steps from PET-MAD (96 atoms): 227 s on 8 vCPUs (AMD EPYC 9755).", "LDA single points in our DFT code, with a search for lower electronic states (96 atoms): 37 s on 8 vCPUs (AMD EPYC 9755).", "HSE06 single points in our DFT code, with a search for lower electronic states (96 atoms): 26 s on one H100."]}